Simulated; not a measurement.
{"material": "amorphous Sn₅₈Ga₂₂Al₂₀ oxide", "nominal_atomic_percent": {"Al": 7.17, "Ga": 7.89, "O": 64.16, "Sn": 20.79}, "how_its_cells_were_made": "The learned potential PET-MAD-S 1.6 cooled 6 melts of about 101 atoms (starting temperature 3200 to 3700 K) at 71 to 81 K/ps, with its pressure corrected to DFT's, to 45% of their starting temperature, and then to 300 K in a few ps. VASP, in r²SCAN+rVV10 without spin, then relaxed each glass's atoms and volume at 0 K. Springs kept the hot anions from pairing. So fast a quench leaves more disorder than a real glass has, and the composition may really crystallise or unmix.", "cell": "Number 2 of 6. One cell's values scatter about the glass's.", "atoms_in_the_cell": {"Al": 6, "Ga": 8, "O": 63, "Sn": 21}, "structure": {"method": "A learned potential's quench, last relaxed in r²SCAN+rVV10 by our DFT code.", "cubic_cell_side_angstrom": 10.549, "positions_angstrom": {"Al": [[2.78, 7.4, 9.83], [1.71, 9.59, 1.72], [5.63, 8.77, 7.1], [9.51, 0.03, 2.93], [5.7, 7.17, 9.47], [7.82, 7.31, 6.49]], "Ga": [[5.52, 1.44, 6.81], [5.78, 10.51, 9.83], [8.26, 9.64, 0.65], [7.1, 4.27, 6.56], [4.13, 0.13, 3.69], [6.42, 5.9, 3.64], [9.92, 4.78, 7.08], [1.41, 10.5, 9.22]], "O": [[9.35, 8.68, 5.2], [9.11, 7.97, 7.69], [7.56, 6.75, 9.96], [10.35, 1.78, 3.16], [2.1, 6.82, 3.87], [4.15, 2.45, 6.08], [5.68, 4.4, 7.76], [8.77, 3.18, 7.18], [1.27, 6.52, 9.24], [10.26, 0.13, 8.6], [5.35, 1.42, 3.68], [1.74, 8.05, 0.9], [1.57, 2.91, 5.33], [10.12, 6.89, 3.15], [7.12, 9.02, 6.2], [2.79, 10.53, 5.01], [10.44, 0.84, 5.7], [4.16, 0.44, 10.53], [2.27, 0.86, 7.75], [10.04, 2.63, 9.78], [8.19, 0.69, 7.06], [7.79, 5.91, 2.23], [9.57, 5.22, 8.89], [6.0, 4.2, 2.86], [5.65, 5.22, 0.07], [8.71, 3.81, 4.63], [1.49, 0.38, 0.5], [6.67, 2.54, 5.76], [9.71, 8.69, 0.04], [4.84, 10.32, 6.72], [7.33, 3.32, 9.81], [2.69, 5.58, 0.85], [8.49, 9.12, 2.54], [8.85, 3.66, 1.61], [4.06, 6.5, 8.78], [0.65, 9.84, 3.15], [7.36, 7.1, 4.64], [4.52, 3.09, 0.85], [5.69, 5.06, 5.31], [8.22, 0.49, 4.14], [9.27, 0.58, 1.27], [5.73, 8.93, 8.85], [3.36, 9.55, 2.37], [3.49, 4.23, 3.5], [0.34, 5.73, 5.69], [7.64, 0.3, 9.81], [6.26, 7.01, 7.45], [0.76, 4.54, 2.99], [4.4, 7.69, 0.18], [0.9, 3.85, 7.84], [4.1, 7.97, 6.4], [1.07, 8.82, 6.36], [2.99, 4.9, 6.35], [1.48, 3.14, 0.67], [5.77, 1.64, 8.6], [2.71, 1.46, 2.8], [10.31, 5.67, 0.67], [6.39, 9.46, 0.87], [5.51, 9.26, 3.67], [3.29, 3.3, 9.02], [8.32, 5.62, 6.57], [5.01, 6.66, 2.68], [2.44, 8.99, 8.82]], "Sn": [[1.34, 1.17, 4.29], [4.38, 4.94, 1.72], [0.46, 7.64, 4.82], [2.53, 2.88, 7.2], [9.32, 4.94, 3.14], [9.72, 9.79, 6.9], [3.04, 1.78, 0.84], [1.92, 4.82, 4.65], [7.43, 9.11, 4.21], [0.87, 4.55, 9.75], [8.53, 1.77, 8.81], [1.19, 6.41, 1.94], [10.24, 2.28, 1.18], [5.06, 3.21, 4.37], [2.9, 9.6, 6.85], [4.54, 5.98, 6.92], [4.97, 8.51, 1.86], [9.66, 7.13, 9.48], [5.28, 3.43, 9.47], [8.68, 1.94, 5.44], [7.73, 4.96, 0.4]]}}, "density": {"method": "The volume that VASP's r²SCAN+rVV10 gave after the learned potential's quench.", "known_error": "It was 4% from the measured density (root mean square) in 45 oxide glasses and dense films.", "g_per_cm3": 5.97}, "thermal_conductivity": {"method": "Calculated by the harmonic theory of Allen and Feldman, in r²SCAN+rVV10 without spin, by our plane-wave PAW DFT code. That relaxed the cell's atoms again at its volume, to 0.003 eV/Å, and found its force constants by perturbation theory, at 500 eV and Γ. They were interpolated to 4×4×4 wavevectors, with the long-ranged forces of the Born charges. A mode's diffusivity sums its couplings to the others by the heat flux, and we gave that sum's delta function a Gaussian's standard deviation of 1.2 meV, which is four spacings of the lower half of the modes. The modes have Bose–Einstein statistics, and the structure is frozen at every temperature. Anharmonicity, the long free paths of sound waves, any electrons' heat and a film's interfaces are left out.", "known_error": "It usually reads low, and it failed its check on films. For about 55 bulk oxide glasses at room temperature, it gave a median 0.8 of the measured value, and 0.65 to 1.1 for eight in ten. About a quarter of those were measured as diffusivities, which we multiplied by our own heat capacities. For 19 oxide and nitride films the median was 0.8 too, but that range was 0.5 to 1.6, and it predicted the changes between one laboratory's films no better than assuming none. In–Zn and In–Ga–Zn oxides read 0.45 to 0.75, and no oxide of Hf or Zr could be checked. Other temperatures are nearly unchecked, and the cold values can be much lower still, as Si₃N₄'s was at 100 K.", "at_300_k_w_per_m_k": 0.846, "along_x_y_and_z_at_300_k_w_per_m_k": [0.828, 0.871, 0.839], "by_temperature_w_per_m_k": {"100 K": 0.428, "150 K": 0.587, "200 K": 0.703, "250 K": 0.786, "300 K": 0.846, "400 K": 0.921, "500 K": 0.962, "600 K": 0.988}}, "dielectric_response": {"method": "Perturbation theory in r²SCAN+rVV10 by our DFT code, on a shifted 2×2×2 mesh, with the ions' part from the harmonic modes at Γ. One soft mode can dominate that part in a cell.", "known_error": "These weren't themselves checked against measurements. In 356 oxide cells both constants were a median 2% above those of a method in VASP, whose static constant erred by about 25% against measured oxides. That one was 1.6 to 1.8 times too high for five of nine films with much La or Zr, and only 0.4 to 0.6 of the four highest measured constants, those of Nb₂O₅, SrTa₂O₆, LaLuO₃ and a bismuth borate.", "electronic_dielectric_constant": 3.97, "static_dielectric_constant": 14.9, "mean_born_charges_e": {"Al": 3.02, "Ga": 3.1, "O": -2.04, "Sn": 4.07}}, "run_times": ["r²SCAN+rVV10 relaxation, perturbation theory with a field and Allen–Feldman sums in our DFT code (98 atoms): 585 s on 16 vCPUs (Intel Xeon)."]}